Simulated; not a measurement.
{"formula": "PdCuGe", "space_group": "C2/m", "property": "plasma frequency and Fermi velocity", "method": {"name": "r²SCAN", "program": "The DFT code and BoltzTraP2 26.3.1", "known_error": "In our tests on 28 metals, its plasma frequencies missed the measured ones by 13% in the median and were mostly too high, most of all in the magnets Fe and FeSn, at 1.7 and 2.6 times the measured."}, "notes": ["BoltzTraP2 interpolated the bands from 644 irreducible k-points. The sums over the Fermi surface are at 300 K, without spin–orbit coupling. The plasma frequency is Drude's, unscreened. All electrons are taken to have one mean free path λ, which isn't calculated. Correlations that make electrons heavier are left out."], "structure": {"cell": {"a": 8.718, "b": 3.107, "c": 6.574, "beta": 104.17}, "sites": [["Pd", "4i", 0.1691, 0, 0.1378], ["Cu", "4i", 0.3657, 0, 0.5409], ["Ge", "4i", 0.0893, 0, 0.7451]], "relaxed_in": "r²SCAN", "starting_structure": "a calculated one from the Alexandria database"}, "values": {"plasma_frequency_eV": 4.98, "rms_fermi_velocity_1e5_m_per_s": 7.62, "resistivity_times_mean_free_path_1e-16_ohm_m2": 15.8, "lowest_plasma_frequency_eV": 4.45, "highest_plasma_frequency_eV": 5.61, "resistivity_times_mean_free_path_along_best_axis_1e-16_ohm_m2": 12.5, "resistivity_times_mean_free_path_along_worst_axis_1e-16_ohm_m2": 19.5}, "ground_state": {"method": "r²SCAN", "program": "dft", "energy_above_hull_meV_per_atom": 76, "magnetic_order": "none"}, "notes_on_the_results": {"notes": ["The plasma frequency is 5.61 eV at 5° from a, 4.81 along b and 4.45 at 5° from the normal to the ab plane, with a root mean square of 4.98. On their own k-mesh, these sums have 0.23 states per eV and atom at the Fermi level.", "The resistivity times λ is 12.5 × 10⁻¹⁶ Ω m² at 7° from a, 16.9 along b and 19.5 at 7° from the normal to the ab plane, with a harmonic mean of 15.8."]}, "run_times": {"this_property": ["r²SCAN single point with band energies (6 atoms, 588 k-points, bands at 221 k-points): 23 s on 4 vCPUs (AMD EPYC).", "r²SCAN single point with band energies, 2 runs (6 atoms, 588 k-points): 11 s (bands at 644 k-points) and 12 s (bands at 320 k-points) on 16 vCPUs (AMD EPYC).", "BoltzTraP2, band interpolation and Boltzmann transport, 2 runs (6 atoms, 5 bands): 12 s (221 irreducible k-points) and 15 s (644 irreducible k-points) on 4 vCPUs (AMD EPYC).", "Together these used 9.5 vCPU-minutes."]}}